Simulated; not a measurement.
{"material": "amorphous SiO₂/largely crystalline HfO₂ with an oxide layer of 75% Zr and 25% Ga", "family": "dipole layers between amorphous silica and largely crystalline hafnia", "design": {"dopant": "Ga", "codopant": "Zr", "share": 75}, "added_cations_1e14_per_cm2": {"Ga": 1.81, "Zr": 5.44}, "method": "Learned potentials made this structure. NEP89 quenched the two films, and PET-MAD relaxed them, and then, with every mass set to 25 u, melted the middle of the stack at 5000 K, held it at 3200 K for 4.5 ps, cooled it to 1400 K in 9 ps and then to 100 K, and relaxed it. r²SCAN at 500 eV (PAW, Γ point, dipole correction) then relaxed it for up to 12 steps, towards 0.12 eV/Å. Atoms tagged 0 stayed where the potentials put them, and those tagged 2 moved as one body. The undoped stacks' and crystalline oxides' values were calculated beforehand in the DFT code, with the same PAW files. A threshold shift is the vacuum step of a blank, which is the same stack with a layer of HfO₂, less this stack's.", "check_against_measurements": "This method missed its check: for six elements, differences between mean shifts were 0.32 V off, where 0.25 was allowed and predicting no change gives 0.44. That supports a large change's direction, and not its size. The other quantities are unchecked. No measured shift was compared for Ga. No measured shift was compared for Zr.", "limits": "There is no silicon channel, gate metal or fixed charge, and the layer was put at the interface by hand. The potentials have no explicit long-range electrostatics. PET-MAD's energies favour large dipoles more than r²SCAN's do, so it probably exaggerates differences between layers. The slab's free faces can set its gap. The melt's height is fixed by an assumed volume for each oxide, which the added thickness mostly repeats.", "note": "This is one small glass. Its step scatters from glass to glass by 0.6 to 1.2 V, depending on the layer, so only the mean of many is a prediction. A state's shares are as the DFT code divides it among the atoms, and another division would give other shares.", "zero_of_the_shifts": "The blank only adds HfO₂ to HfO₂, which should shift nothing, yet its vacuum step lies 0.26 ± 0.05 V from that of the stack with no layer, for an unknown cause. So the zero of these shifts is unsure by about that much, and those from the blank were mostly more negative than the measured ones. This layer's mean shift is negative from the blank and positive from the stack with no layer, so the calculation doesn't show which way it moves a threshold.", "threshold_shift_of_all_cells_V": {"mean": -0.152, "standard_error": 0.068, "cells": 128, "mean_from_the_stack_with_no_layer": 0.113}, "r2SCAN": {"vacuum_step_hafnia_less_silica_eV": -1.631, "slab_gap_eV": 4.113, "highest_filled_state_shares": {"O": 0.94, "Si": 0.0, "Hf": 0.04, "Zr": 0.02, "Ga": 0.0}, "lowest_empty_state_shares": {"O": 0.38, "Si": 0.0, "Hf": 0.57, "Zr": 0.04, "Ga": 0.0}, "threshold_shift_V": 0.341, "largest_force_left_eV_per_angstrom": 0.072, "dopants": {"Ga": {"effective_coordination_number": 3.8, "oxygen_bond_angstrom": 1.849, "share_of_its_oxygens_on_Si": 0.38, "share_of_its_oxygens_on_Hf": 0.38}, "Zr": {"effective_coordination_number": 4.83, "oxygen_bond_angstrom": 2.036, "share_of_its_oxygens_on_Si": 0.2, "share_of_its_oxygens_on_Hf": 0.72}}, "Si_O_Si_bridges": 42, "oxygens_on_one_Si": 12, "O_O_bonds": 0}, "structure_from_the_learned_potentials": {"cell_angstrom": [10.5, 10.5, 29.0], "elements": "O O O Si O Si Si Si Si O O O Si O O Si O O Si O Si O O Si O Si O Si O Si O O O O O Si O O Si O Si O O O O O O Si O O O O O O O Si O Si Si Si Si O Si O O O O O Si O O O O Hf O Hf Hf O O O O O O O O O Hf Hf O O O Hf O Hf O O O O Hf O Hf O O O Hf O Hf Hf O O O O Hf Hf Hf O Hf Hf O Hf O O O Hf Hf Hf O O O Hf O Hf O O O O O O O O Hf O O O O O O O Zr Zr O O O O Zr O Ga Zr Zr Zr O Ga O O O O O", "tags": "10100111100101111100001100001000111111010101001000010001111010110101010022122122122221112121112222212211211121221221111211112212122111212111122211111111111111111111111", "positions_angstrom": [[2.828, 5.215, 10.1], [8.64, 5.703, 7.467], [2.339, 9.83, 9.026], [5.654, 4.928, 6.658], [6.681, 10.021, 8.767], [6.025, 0.984, 9.048], [0.416, 2.586, 10.705], [2.708, 6.414, 11.191], [1.57, 4.786, 9.142], [6.353, 4.644, 8.104], [8.553, 8.902, 7.349], [7.641, 9.917, 18.51], [1.719, 0.686, 8.448], [7.842, 0.342, 12.172], [9.13, 6.181, 11.69], [9.108, 10.18, 11.455], [4.632, 0.736, 9.867], [9.333, 2.332, 11.016], [2.967, 1.622, 5.879], [2.766, 3.223, 5.568], [8.082, 9.222, 8.847], [2.188, 3.916, 7.937], [8.074, 7.75, 9.555], [1.465, 10.09, 12.586], [8.873, 7.211, 5.32], [7.969, 4.474, 8.314], [9.904, 9.843, 5.308], [2.728, 4.519, 6.522], [7.014, 3.438, 12.105], [0.227, 0.651, 5.849], [0.451, 7.987, 6.69], [4.494, 1.259, 5.386], [4.939, 9.794, 14.354], [9.047, 10.126, 9.816], [8.148, 4.33, 9.888], [2.958, 8.378, 9.225], [1.199, 1.566, 9.703], [6.593, 7.242, 11.497], [8.563, 2.838, 5.926], [2.787, 10.397, 11.648], [8.208, 5.837, 5.897], [6.975, 1.958, 9.899], [2.876, 1.287, 7.473], [1.262, 2.822, 12.06], [8.455, 3.114, 7.54], [5.592, 3.574, 5.792], [1.211, 8.518, 12.855], [9.53, 8.482, 6.136], [0.432, 0.506, 7.465], [6.58, 5.996, 5.849], [1.726, 0.815, 5.187], [2.087, 7.695, 10.417], [4.114, 5.325, 6.783], [0.811, 6.047, 8.476], [7.326, 1.817, 5.511], [8.172, 7.339, 11.121], [5.256, 9.434, 11.758], [4.337, 0.268, 11.39], [5.157, 7.911, 11.179], [1.43, 6.865, 7.224], [7.842, 2.998, 10.802], [1.761, 5.754, 6.073], [8.031, 8.288, 15.305], [0.435, 4.01, 9.933], [8.563, 4.352, 5.241], [1.656, 5.866, 12.289], [5.712, 1.647, 7.625], [4.527, 8.184, 9.675], [5.797, 2.002, 6.054], [9.009, 8.568, 11.898], [2.737, 7.598, 7.854], [9.898, 2.016, 5.545], [8.271, 3.019, 21.999], [9.744, 10.018, 23.384], [8.256, 5.382, 16.217], [9.746, 3.018, 23.384], [1.907, 8.268, 22.281], [6.531, 8.218, 20.077], [0.54, 4.766, 23.752], [3.02, 6.518, 21.996], [4.34, 4.673, 20.129], [5.741, 6.52, 21.802], [8.599, 1.269, 23.813], [3.348, 4.768, 23.81], [8.269, 6.521, 22.0], [0.973, 7.043, 17.7], [5.422, 3.088, 19.71], [2.729, 8.27, 17.976], [0.54, 8.268, 23.755], [1.803, 0.248, 14.01], [5.74, 10.018, 21.803], [5.796, 10.264, 19.525], [1.403, 2.387, 17.982], [0.516, 6.6, 19.655], [0.494, 3.017, 21.796], [5.788, 1.268, 23.759], [3.022, 3.018, 21.996], [8.6, 8.27, 23.813], [4.494, 3.017, 23.386], [1.734, 1.24, 20.188], [7.158, 1.269, 22.288], [3.347, 1.269, 23.81], [4.108, 6.871, 11.863], [4.999, 1.328, 12.395], [7.159, 4.769, 22.286], [9.75, 0.942, 19.353], [5.394, 6.26, 19.732], [0.492, 10.004, 19.7], [0.491, 10.017, 21.797], [4.426, 1.281, 19.991], [0.492, 6.518, 21.797], [8.601, 4.771, 23.812], [6.512, 0.256, 13.699], [7.156, 8.269, 22.289], [1.909, 4.766, 22.281], [9.098, 3.219, 19.121], [10.476, 6.997, 12.965], [3.109, 1.146, 18.433], [9.153, 6.209, 19.062], [4.491, 10.018, 23.387], [1.784, 8.206, 20.076], [6.932, 4.754, 20.093], [1.226, 4.739, 20.046], [8.036, 1.445, 18.262], [1.908, 1.268, 22.28], [9.745, 6.518, 23.384], [9.724, 8.447, 19.745], [5.789, 4.767, 23.757], [7.82, 9.798, 14.854], [4.492, 6.517, 23.387], [5.744, 3.017, 21.802], [8.07, 8.008, 18.704], [3.981, 6.942, 18.59], [4.12, 9.734, 18.513], [3.347, 8.268, 23.808], [9.262, 7.522, 14.503], [0.54, 1.269, 23.752], [6.972, 1.419, 20.149], [6.045, 0.978, 17.649], [10.332, 4.571, 17.196], [0.444, 2.862, 19.71], [3.019, 10.018, 21.997], [8.268, 10.019, 22.0], [5.788, 8.268, 23.762], [9.032, 1.845, 16.564], [1.436, 3.04, 14.938], [2.851, 8.416, 16.038], [4.095, 2.95, 18.107], [0.25, 2.802, 16.437], [2.014, 4.05, 13.388], [8.776, 8.048, 16.778], [6.127, 2.051, 14.562], [1.614, 10.105, 18.047], [6.738, 3.244, 17.976], [5.304, 2.576, 16.501], [6.682, 6.407, 18.03], [6.434, 5.945, 16.104], [3.261, 10.116, 15.201], [8.155, 4.709, 18.194], [10.145, 6.337, 16.193], [5.426, 4.499, 15.894], [5.503, 3.045, 13.026], [6.632, 7.492, 15.224], [3.938, 3.906, 13.233], [0.557, 5.707, 14.512], [3.605, 1.185, 16.374], [0.096, 0.158, 11.909]]}, "structure_after_r2SCAN": {"cell_angstrom": [10.5, 10.5, 29.0], "elements": "O O O Si O Si Si Si Si O O O Si O O Si O O Si O Si O O Si O Si O Si O Si O O O O O Si O O Si O Si O O O O O O Si O O O O O O O Si O Si Si Si Si O Si O O O O O Si O O O O Hf O Hf Hf O O O O O O O O O Hf Hf O O O Hf O Hf O O O O Hf O Hf O O O Hf O Hf Hf O O O O Hf Hf Hf O Hf Hf O Hf O O O Hf Hf Hf O O O Hf O Hf O O O O O O O O Hf O O O O O O O Zr Zr O O O O Zr O Ga Zr Zr Zr O Ga O O O O O", "tags": "10100111100101111100001100001000111111010101001000010001111010110101010022122122122221112121112222212211211121221221111211112212122111212111122211111111111111111111111", "positions_angstrom": [[2.806, 5.213, 10.112], [8.64, 5.703, 7.467], [2.333, 9.826, 9.034], [5.654, 4.928, 6.658], [6.681, 10.021, 8.767], [6.017, 0.979, 9.056], [0.42, 2.583, 10.717], [2.668, 6.398, 11.214], [1.561, 4.78, 9.14], [6.353, 4.644, 8.104], [8.553, 8.902, 7.349], [7.767, 9.844, 18.719], [1.719, 0.686, 8.448], [7.888, 0.332, 12.257], [9.118, 6.164, 11.727], [9.125, 10.154, 11.492], [4.65, 0.718, 9.922], [9.336, 2.32, 11.03], [2.967, 1.622, 5.879], [2.766, 3.223, 5.568], [8.082, 9.222, 8.847], [2.188, 3.916, 7.937], [8.079, 7.752, 9.57], [1.485, 10.033, 12.65], [8.873, 7.211, 5.32], [7.969, 4.474, 8.314], [9.904, 9.843, 5.308], [2.728, 4.519, 6.522], [7.01, 3.374, 12.138], [0.227, 0.651, 5.849], [0.451, 7.987, 6.69], [4.494, 1.259, 5.386], [5.001, 9.74, 14.416], [9.035, 10.115, 9.851], [8.131, 4.314, 9.894], [2.938, 8.367, 9.239], [1.202, 1.556, 9.716], [6.581, 7.197, 11.486], [8.563, 2.838, 5.926], [2.806, 10.348, 11.705], [8.208, 5.837, 5.897], [6.983, 1.939, 9.904], [2.876, 1.287, 7.473], [1.258, 2.822, 12.082], [8.455, 3.114, 7.54], [5.592, 3.574, 5.792], [1.199, 8.458, 12.909], [9.53, 8.482, 6.136], [0.432, 0.506, 7.465], [6.58, 5.996, 5.849], [1.726, 0.815, 5.187], [2.06, 7.682, 10.431], [4.114, 5.325, 6.783], [0.811, 6.047, 8.476], [7.326, 1.817, 5.511], [8.168, 7.322, 11.134], [5.266, 9.383, 11.797], [4.359, 0.226, 11.442], [5.14, 7.87, 11.199], [1.43, 6.865, 7.224], [7.839, 2.978, 10.814], [1.761, 5.754, 6.073], [8.079, 8.233, 15.45], [0.428, 3.997, 9.927], [8.563, 4.352, 5.241], [1.628, 5.828, 12.314], [5.712, 1.647, 7.625], [4.502, 8.166, 9.705], [5.797, 2.002, 6.054], [8.987, 8.544, 11.933], [2.737, 7.598, 7.854], [9.898, 2.016, 5.545], [8.383, 2.932, 22.195], [9.856, 9.931, 23.58], [8.335, 5.329, 16.391], [9.858, 2.931, 23.58], [2.019, 8.181, 22.477], [6.658, 8.126, 20.263], [0.652, 4.679, 23.948], [3.132, 6.431, 22.192], [4.466, 4.589, 20.312], [5.853, 6.433, 21.998], [8.711, 1.183, 24.008], [3.46, 4.681, 24.006], [8.381, 6.434, 22.196], [1.076, 6.97, 17.86], [5.543, 3.005, 19.898], [2.834, 8.199, 18.136], [0.652, 8.182, 23.95], [1.852, 0.154, 14.09], [5.852, 9.932, 21.999], [5.904, 10.182, 19.705], [1.515, 2.322, 18.153], [0.624, 6.525, 19.825], [0.606, 2.931, 21.992], [5.9, 1.181, 23.955], [3.134, 2.932, 22.192], [8.712, 8.184, 24.009], [4.606, 2.93, 23.582], [1.86, 1.156, 20.376], [7.269, 1.183, 22.484], [3.459, 1.182, 24.005], [4.071, 6.851, 11.89], [5.021, 1.265, 12.474], [7.271, 4.682, 22.482], [9.864, 0.879, 19.593], [5.504, 6.186, 19.924], [0.6, 9.922, 19.902], [0.603, 9.93, 21.993], [4.543, 1.203, 20.174], [0.604, 6.432, 21.993], [8.712, 4.684, 24.008], [6.569, 0.219, 13.786], [7.267, 8.183, 22.485], [2.021, 4.68, 22.477], [9.246, 3.16, 19.271], [10.456, 6.948, 13.033], [3.218, 1.057, 18.611], [9.268, 6.129, 19.223], [4.603, 9.931, 23.583], [1.887, 8.127, 20.268], [7.054, 4.675, 20.273], [1.322, 4.662, 20.232], [8.164, 1.366, 18.469], [2.02, 1.182, 22.476], [9.857, 6.432, 23.58], [9.83, 8.367, 19.918], [5.901, 4.681, 23.952], [7.849, 9.735, 14.964], [4.604, 6.43, 23.582], [5.855, 2.931, 21.998], [8.183, 7.931, 18.866], [4.079, 6.882, 18.806], [4.22, 9.657, 18.719], [3.459, 8.181, 24.004], [9.276, 7.455, 14.614], [0.651, 1.182, 23.948], [7.085, 1.344, 20.342], [6.162, 0.885, 17.833], [10.43, 4.503, 17.279], [0.565, 2.776, 19.895], [3.131, 9.932, 22.193], [8.38, 9.932, 22.196], [5.899, 8.181, 23.957], [9.166, 1.741, 16.773], [1.439, 2.977, 14.998], [2.999, 8.381, 16.204], [4.219, 2.849, 18.282], [0.362, 2.715, 16.585], [2.013, 4.012, 13.455], [8.855, 8.001, 16.918], [6.162, 1.996, 14.659], [1.707, 10.017, 18.243], [6.864, 3.149, 18.153], [5.411, 2.481, 16.675], [6.777, 6.328, 18.215], [6.513, 5.873, 16.291], [3.338, 10.061, 15.294], [8.26, 4.632, 18.361], [10.227, 6.28, 16.312], [5.53, 4.406, 16.094], [5.518, 2.974, 13.107], [6.676, 7.438, 15.434], [3.941, 3.829, 13.338], [0.601, 5.683, 14.594], [3.703, 1.09, 16.529], [0.121, 0.111, 11.955]]}, "run_times": ["melt and quench of 2 cells with the learned potential PET-MAD, 64 runs (167 atoms): 3,161 to 8,061 s each on 4 vCPUs (AMD EPYC).", "r²SCAN relaxation, 128 runs (167 atoms): 102 to 1,540 s each on 16 vCPUs (AMD EPYC, Intel Xeon).", "HSE06 single point, 4 runs (167 atoms): 429 to 644 s each on 16 vCPUs (AMD EPYC)."]}